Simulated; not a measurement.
{"formula": "K2MgB4N4H20", "space_group": "I4_1/a", "property": "dielectric response", "method": {"name": "r²SCAN perturbation theory, at 0 K", "program": "dft", "known_error": "In our tests against measurements, in r²SCAN, electronic permittivities of main-group and closed-shell compounds were typically 4% too high (65 crystals), but no tested crystal was molecular or hydrogen-bonded."}, "notes": ["Harmonic stretches of bonds to H lie several per cent above the real ones.", "The indices and the reflectance, at normal incidence, hold well below the gap and above the vibrations, and the polarisability is by Clausius and Mossotti's relation. A single permittivity is a mean over directions, and the single index and the reflectance follow from the mean electronic permittivity. The principal indices are listed lowest first, and the birefringence is their spread.", "Tensors have x along a and y in the plane of a and b, and a Born tensor is that of the atom at its site's listed position, with a row for each direction of the field. An element's sites are numbered in the structure's order.", "The listed frequencies are harmonic, at Γ and transverse, with each degenerate set given once, and a negative one is imaginary. Stability away from Γ wasn't calculated.", "The remaining notes are on the crystal's structure and ground state.", "The gap in r²SCAN is typically 20 to 30% too narrow, by our tests."], "caution": "Some of these results are doubtful; see the notes after them.", "structure": {"origin_choice": 2, "cell": {"a": 9.523, "c": 13.433}, "sites": [["K", "8c", 0, 0, 0], ["Mg", "4b", 0, 0.25, 0.625], ["B", "16f", 0.0217, -0.0092, 0.7545], ["N", "16f", 0.1114, 0.1211, 0.7217], ["H", "16f", -0.0072, 0.0906, 0.316], ["H", "16f", 0.076, 0.4257, 0.1765], ["H", "16f", 0.0717, 0.3872, 0.4669], ["H", "16f", 0.095, 0.4704, 0.7822], ["H", "16f", 0.1596, 0.4557, 0.5564]], "relaxed_in": "r²SCAN", "starting_structure": "a measured one from the Crystallography Open Database"}, "values": {"static_permittivity": null, "electronic_permittivity": 2.37, "ionic_permittivity": null, "refractive_index": 1.54, "principal_refractive_indices": [1.538, 1.538, 1.542], "birefringence": 0.004, "reflectance_below_the_gap": 0.045, "electronic_polarisability_Å3_per_formula_unit": 22.8, "static_permittivity_tensor": null, "electronic_permittivity_tensor": [[2.37, 0, 0], [0, 2.37, 0], [0, 0, 2.38]], "born_charges_e": [{"site": "K", "mean": 1.14, "tensor": [[1.15, 0.04, 0.01], [0.03, 1.15, 0.01], [-0.01, 0.04, 1.12]]}, {"site": "Mg", "mean": 1.81, "tensor": [[1.75, 0.02, 0], [-0.02, 1.75, 0], [0, 0, 1.92]]}, {"site": "B", "mean": 0.75, "tensor": [[0.75, 0.13, -0.06], [0.21, 0.85, -0.07], [-0.06, -0.08, 0.64]]}, {"site": "N", "mean": -1.01, "tensor": [[-0.92, -0.17, 0.02], [-0.19, -1.21, 0.32], [0.06, 0.32, -0.89]]}, {"site": "H1", "mean": -0.4, "tensor": [[-0.23, -0.05, -0.02], [-0.02, -0.44, -0.27], [0, -0.2, -0.55]]}, {"site": "H2", "mean": -0.43, "tensor": [[-0.35, 0.06, 0.11], [0.11, -0.4, -0.22], [0.17, -0.17, -0.54]]}, {"site": "H3", "mean": 0.24, "tensor": [[0.25, 0.09, -0.05], [0.05, 0.2, -0.02], [0, 0.02, 0.26]]}, {"site": "H4", "mean": -0.41, "tensor": [[-0.67, 0.16, -0.18], [0.09, -0.3, 0.01], [-0.15, 0.05, -0.26]]}, {"site": "H5", "mean": 0.25, "tensor": [[0.21, 0.03, -0.06], [0.03, 0.23, -0.02], [-0.08, -0.07, 0.31]]}], "infrared_active_frequencies_cm-1": [-21, 48, 57, 71, 81, 95, 116, 121, 144, 157, 159, 174, 206, 208, 405, 413, 455, 473, 513, 566, 829, 849, 856, 858, 864, 874, 1065, 1067, 1163, 1165, 1175, 1176, 1180, 1184, 1267, 1269, 1600, 1609, 2310, 2315, 2322, 2322, 2335, 2345, 3432, 3432, 3496, 3498], "permittivity_that_each_adds": null, "other_optical_frequencies_cm-1": [38, 58, 58, 68, 69, 85, 93, 103, 125, 126, 137, 144, 150, 159, 160, 169, 175, 198, 198, 207, 220, 371, 374, 401, 402, 404, 409, 450, 476, 523, 532, 547, 576, 827, 828, 838, 849, 857, 859, 859, 862, 867, 868, 870, 872, 1072, 1072, 1074, 1077, 1148, 1159, 1166, 1166, 1175, 1176, 1176, 1177, 1181, 1187, 1190, 1190, 1267, 1269, 1269, 1270, 1615, 1616, 1619, 1633, 2307, 2316, 2320, 2325, 2326, 2327, 2327, 2330, 2346, 2348, 2350, 2355, 3433, 3434, 3434, 3435, 3496, 3496, 3496, 3497], "highest_polar_longitudinal_frequency_cm-1": 3499}, "ground_state": {"method": "r²SCAN", "program": "dft", "energy_above_hull_meV_per_atom": 34, "magnetic_order": "none"}, "notes_on_the_results": {"notes": ["The static permittivity is too unsure to count as a result. A polar vibration, at 21i cm⁻¹, is too near zero to tell whether the crystal would distort, since for such a vibration a real frequency under 60 cm⁻¹ can't be told from an imaginary one. From the electrons and the real vibrations alone, the static permittivity would be 4.16 in the plane of a and b and 7.59 along c, with a mean of 5.30. That leaves out a polar vibration that came out imaginary or at zero, so a real crystal's value may be far higher for a field along that vibration's dipole.", "The lowest optical vibration's kinetic energy is 30% K, 27% N, 23% B and 20% H, and the highest one's 92% H.", "The structure's symmetry forbids piezoelectricity."]}, "run_times": {"this_property": ["r²SCAN DFPT Γ-point phonons, permittivity and Born charges with their ground state (62 atoms, 16 k-points, further k-points of its own for the field's response): 58 s on 16 vCPUs (AMD EPYC)."]}}